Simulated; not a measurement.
{"formula": "KTl2NpBr6", "space_group": "P2_1/c", "property": "relaxed structure and formation energy", "method": {"name": "r²SCAN+rVV10", "program": "dft", "known_error": "On compounds of Pa to Cm in our tests, with or without rVV10, it missed over 50 measured formation enthalpies by 0.07 to 0.08 eV per atom and 147 volumes by 2.2% on average."}, "notes": ["A learned potential took the relaxation's first steps, and DFT finished it. No distortion of lower symmetry was looked for, except any that an order of spins or orbitals brings, so the crystal may be unstable against one.", "The values with spin–orbit coupling rest on a further run, with no atom moved and the spins started along c. All the others leave it out. With Pa to Cm we haven't tested the coupling's effect on the formation energy against measurement, and it can differ much between functionals and between programs.", "The hull is built from a list of measured and predicted phases of these elements, in the same method. Most of those were relaxed by a learned potential and then loosely by DFT, which in a few left the potential's cell as it was.", "In our tests the cohesive energies of Th to Cm missed by up to 1 eV per atom.", "Without spin–orbit coupling, which lowers free atoms of Tl, Pb, Bi and Po, the cohesive energy is too high.", "A label such as Br1 counts that element's sites, in the structure's order.", "The formation energy is relative to bcc K, hcp Tl, α-Np and solid Br₂.", "Our list of phases has no other structure of this formula, so none was compared.", "A partly filled 5f shell has several states in r²SCAN, and a calculation can end in one that is up to 0.1 eV per atom above the lowest, with another gap and another ranking of the magnetic orders.", "The moments on neptunium are the spins alone, without the orbital moment, which opposes the spin and is usually as large or larger. The real moments on neptunium, and their order, may be quite different, or they may vanish.", "Neptunium has no stable isotope, so this crystal is radioactive.", "With spin–orbit coupling a gap in r²SCAN+rVV10 is usually too narrow, so it needn't be nearer the real one than the gap without.", "r²SCAN+rVV10 can choose the wrong magnetic order, or give one to a crystal that really has none."], "caution": "Some of these results are doubtful; see the notes after them.", "values": {"formation_energy_eV_per_atom": -1.541, "energy_above_hull_meV_per_atom": 46, "cohesive_energy_eV_per_atom": 3.48, "band_gap_eV": 1.9, "gap_is_direct": true, "least_direct_gap_eV": 1.9, "density_g_per_cm3": 5.47, "volume_Å3_per_atom": 35.36, "magnetic_order": "ferromagnetic", "kind_of_order_is_decided_in_this_method": false, "net_moment_μB_per_formula_unit": 4.0, "formation_energy_with_spin_orbit_eV_per_atom": -1.479, "band_gap_with_spin_orbit_eV": 1.71, "dimensions_of_bonding": 3, "is_polar": false, "nearest_neighbours_Å": {"Np–Br": 2.89, "K–Br": 3.18, "Tl–Br": 3.22}, "neighbours": {"K": "6 Br (2 at 3.18, 2 at 3.20 and 2 at 3.22 Å) [KBr₆ octahedron, angles 81 to 99°]", "Tl": "7 Br at 3.22 to 3.63 Å [1 more Br at 4.11 Å]", "Np": "6 Br at 2.89 Å [NpBr₆ octahedron]", "Br1": "1 Np at 2.89 Å, 1 K at 3.20 Å and 3 Tl (1 at 3.28, 1 at 3.58 and 1 at 3.63 Å)", "Br2": "1 Np at 2.89 Å, 1 K at 3.22 Å and 2 Tl at 3.37 and 3.51 Å", "Br3": "1 Np at 2.89 Å, 1 K at 3.18 Å and 2 Tl at 3.22 and 3.29 Å"}, "lowest_mixture_of_other_formulas": [{"formula": "K2NpBr5", "space_group": "Pnma", "share_of_atoms": 0.4, "formation_energy_eV_per_atom": -2.006, "structure_is_by_analogy": true}, {"formula": "Tl2NpBr5", "space_group": "Pnma", "share_of_atoms": 0.4, "formation_energy_eV_per_atom": -1.484, "structure_is_by_analogy": true}, {"formula": "TlBr", "space_group": "Pm-3m", "share_of_atoms": 0.2, "formation_energy_eV_per_atom": -0.954, "structure_is_from": "the Materials Project"}], "energy_above_that_mixture_meV_per_atom": 46}, "structure": {"cell": {"a": 7.465, "b": 8.593, "c": 12.889, "beta": 121.21}, "sites": [["K", "2a", 0, 0, 0], ["Tl", "4e", 0.1993, 0.097, 0.743], ["Np", "2d", 0.5, 0, 0.5], ["Br", "4e", 0.1241, 0.1663, 0.4454], ["Br", "4e", 0.2792, 0.7062, 0.4279], ["Br", "4e", 0.4105, 0.0618, 0.2573]], "relaxed_in": "r²SCAN+rVV10", "before_relaxation": {"source": "a calculated one from the Alexandria database", "space_group": "P2_1/c", "cell": {"a": 7.827, "b": 8.652, "c": 13.47, "beta": 122.31}, "sites": [["K", "2a", 0, 0, 0], ["Tl", "4e", 0.2034, 0.0778, 0.7323], ["Np", "2d", 0.5, 0, 0.5], ["Br", "4e", 0.1465, 0.1729, 0.4504], ["Br", "4e", 0.2588, 0.7196, 0.4206], ["Br", "4e", 0.4041, 0.0671, 0.2647]]}}, "notes_on_the_results": {"notes": ["Through its 7 Br, Tl shares edges with 3 Tl and 3 Np, and corners with 4 Tl and 1 Np. Through its 6 Br, Np shares edges with 6 Tl, and corners with 2 Tl. That count leaves out K.", "The magnetic order is undecided, since the lowest states are too close to rank with confidence.", "The band gap is direct, at Γ. Both edges of the gap belong to the majority spin. r²SCAN puts the filled 5f levels of neptunium too high and the empty ones too low, so the real gap may be much wider than r²SCAN's, as it was by 1.5 to 2 eV in our tests of three dioxides."]}, "run_times": {"relaxation_and_ground_state": ["The learned potential PET-OMat, first guess at the structure, which DFT may not use (20 atoms): 10 s on 4 vCPUs (AMD EPYC).", "r²SCAN+rVV10 single point, 10 runs (spin-polarised): from 22 s (20 atoms, 16 k-points, light settings) to 4.6 min (20 atoms, 12 k-points) on 16 vCPUs (Intel Xeon), summing to 14 min.", "r²SCAN+rVV10 single point (40 atoms, 36 k-points, spin-polarised): 42 min on 32 vCPUs (Intel Xeon).", "r²SCAN+rVV10 relaxation, with its SCF unconverged (20 atoms, 12 k-points, spin-polarised): 2.7 min on 16 vCPUs (Intel Xeon).", "r²SCAN+rVV10 relaxation, 4 runs (spin-polarised): from 6.9 min (20 atoms, 60 k-points, 2 steps) to 31 min (40 atoms, 36 k-points, 2 steps) on 16 vCPUs (Intel Xeon), summing to 71 min.", "r²SCAN+rVV10 relaxation (40 atoms, 36 k-points, spin-polarised, 2 steps): 36 min on 32 vCPUs (Intel Xeon).", "r²SCAN+rVV10 single point with band energies, 3 runs (20 atoms, spin-polarised): from 1.7 min (12 k-points, bands at 12 k-points) to 4.4 min (72 k-points, bands at 45 k-points) on 16 vCPUs (Intel Xeon), summing to 9.1 min.", "r²SCAN+rVV10+SOC single point with band energies, 2 runs (20 atoms, 12 k-points): 39 min (bands at 12 k-points) and 56 min (with a search for the band edges over many further k-points) on 16 vCPUs (Intel Xeon).", "Together these used 93 vCPU-hours."]}}